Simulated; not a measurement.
{"material": "AuSn₄ with Sb on 6 of 16 Sn sites", "family": "alloyed compounds of solder joints and wire bonds", "design": {"compound": "AuSn4", "pad_additive": "none", "pad_percent": 10, "solder_additive": "Sb", "solder_percent": 40}, "formula": "Au2Sn5Sb3", "started_from": "a measured structure of the plain compound (Journal of the Less Common Metals, 1984; Crystallography Open Database 1510307)", "space_group_of_that_start": "Aea2", "method": "r²SCAN, at 0 K, with the cell and atoms relaxed and without spin–orbit coupling", "check_against_measurements": {"summary": "For plain compounds the change of volume passed its check against diffraction, where differences between two missed by 1.6 percentage points (root mean square, 106 crystals), or 2.1 for those of Fe and Co (19). So did an additive's effect on it in alloys without Fe or Co, missing by 0.8 in 10 series. The heat was compared with calorimetry on 52 crystals, and on 11 additions, whose effects it missed by 3.7 kJ for each mole of atoms, against a bar of 2.5, and the energy above rivals is unchecked.", "properties": {"change of volume": {"bar": "missed, with an error in an additive's effect of 1.01 percentage points in alloys with Fe or Co, the only ones that missed, against a bar of 1 and 1.7 for predicting no change", "least_change_taken_as_resolved": "2.2 percentage points"}, "heat of reaction": {"bar": "missed, with an error in a change of 11 kJ for each mole of atoms, against a bar of 8 and 27 for predicting no change", "least_change_taken_as_resolved": "11.1 kJ/mol of atoms"}}}, "warnings": "The compound is in the lowest of the ordered structures that were tried, which isn't always the one that is known, and it may form only when hot or under pressure. Most measured compounds of Cu, Ni, Fe and Co give out more heat than is calculated, so a positive heat needn't mean that one doesn't form. The rivals are the elements and a list of binary compounds, calculated in the same way, with no solid solutions or ternary compounds. Phonons aren't tested.", "volume_change_on_forming_from_the_solid_elements_percent": 12.43, "heat_of_formation_kJ_per_mole_of_atoms": -5.77, "energy_above_its_rivals_kJ_per_mole_of_atoms": 4.92, "rivals_lowest_mixture_by_shares_of_the_atoms": {"Sb": 0.2, "AuSn2": 0.6, "SnSb": 0.2}, "largest_move_of_an_atom_on_relaxing_angstrom": 2.09, "largest_strain_of_the_cells_shape_percent": 22.6, "passes_the_test_of_stability": false, "test_of_stability": "On relaxing, no atom moves by over 0.6 Å and the cell's shape strains by at most 12%. The crystal also lies at most 5 kJ for each mole of atoms above its rivals, or, if the compound without additives already lies above its own rivals, at most 5 kJ more than that.", "volume_cubic_angstrom_per_atom": 30.096, "density_g_per_cm3": 7.464, "structure_before_relaxing": {"cell_angstrom": [[6.8489, 0.0, 0.0], [3.2398, 8.8434, 0.0], [3.2398, -1.1808, 8.7642]], "symbols": ["Au", "Au", "Sb", "Sn", "Sn", "Sb", "Sn", "Sb", "Sb", "Sn", "Au", "Au", "Sb", "Sn", "Sn", "Sn", "Sn", "Sn", "Sb", "Sn"], "fractional_positions": [[0.0, 0.0, 0.0], [0.0, 0.5, -0.0], [0.2416, 0.1913, 0.0274], [0.2416, 0.6879, 0.8518], [0.2416, 0.5274, 0.1913], [0.2416, 0.3518, 0.6879], [0.7182, 0.48695, 0.31815], [0.7182, 0.65395, 0.82275], [0.7182, 0.31815, 0.98695], [0.7182, 0.82275, 0.15395], [-0.0, 0.5, 0.5], [0.0, -0.0, 0.5], [0.2416, 0.6913, 0.5274], [0.2416, 0.1879, 0.3518], [0.2416, 0.0274, 0.6913], [0.2416, 0.8518, 0.1879], [0.7182, 0.98695, 0.81815], [0.7182, 0.15395, 0.32275], [0.7182, 0.81815, 0.48695], [0.7182, 0.32275, 0.65395]]}, "structure_after_relaxing": {"cell_angstrom": [[7.0005, -0.9201, 0.4925], [2.1693, 10.19, 0.0874], [4.1442, -1.9458, 8.5086]], "symbols": ["Au", "Au", "Sb", "Sn", "Sn", "Sb", "Sn", "Sb", "Sb", "Sn", "Au", "Au", "Sb", "Sn", "Sn", "Sn", "Sn", "Sn", "Sb", "Sn"], "fractional_positions": [[0.00061, -0.04664, -0.04476], [-0.03351, 0.55732, 0.0494], [0.30035, -0.00084, 0.04833], [0.22609, 0.70125, 0.80948], [0.18241, 0.60021, 0.21299], [0.27351, 0.35253, 0.79036], [0.78571, 0.40784, 0.29455], [0.69465, 0.65568, 0.71698], [0.65205, 0.51229, 0.9682], [0.73552, 0.80884, 0.19578], [0.00174, 0.4507, 0.45806], [-0.03314, 0.05473, 0.55331], [0.3161, 0.4961, 0.53922], [0.23224, 0.199, 0.31251], [0.20141, 0.09323, 0.70301], [0.26188, 0.85491, 0.30171], [0.76607, 0.91484, 0.80552], [0.70567, 0.15293, 0.20717], [0.66714, 1.00848, 0.46041], [0.74191, 0.30697, 0.69823]]}, "additives_sites": "One ordered arrangement, the lowest that the learned potential PET-MAD found on relaxing candidates. It also gave the starting volume.", "unused_percentage": "Where the design's additive is \"none\", nothing is added, and the percentage beside it has no effect.", "run_times": ["search of arrangements with the learned potential PET-MAD (20 atoms): 193 s on 16 vCPUs (AMD EPYC).", "r²SCAN relaxation of the cell, 3 runs (20 atoms): 2,383 to 4,938 s each on 16 vCPUs (AMD EPYC, Intel Xeon).", "r²SCAN bands in the DFT code (20 atoms): 133 s on 16 vCPUs (AMD EPYC)."]}